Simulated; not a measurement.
{"material": "amorphous Mo₆₀Y₂₄Ti₁₆", "nominal_atomic_percent": {"Mo": 60.0, "Ti": 16.0, "Y": 24.0}, "how_its_cells_were_made": "The learned potential PET-MAD-S 1.6 cooled 6 melts of about 100 atoms (starting temperature 1700 to 2100 K) at 13 to 16 K/ps, with its pressure corrected to DFT's, to 45% of their starting temperature, and then to 300 K in a few ps. VASP, in r²SCAN at one k-point, without spin, then relaxed each glass's atoms and volume at 0 K. So fast a quench leaves more disorder than a real glass has, and the composition may really crystallise or unmix.", "cell": "Number 1 of 6. One cell's values scatter about the glass's.", "atoms_in_the_cell": {"Mo": 60, "Ti": 16, "Y": 24}, "structure": {"method": "A learned potential's quench, relaxed in r²SCAN by VASP.", "cubic_cell_side_angstrom": 12.53, "positions_angstrom": {"Mo": [[6.89, 3.6, 0.79], [0.27, 10.09, 6.13], [9.95, 9.63, 5.39], [2.14, 5.64, 11.28], [2.96, 10.57, 5.82], [5.19, 5.57, 6.34], [12.33, 6.16, 3.73], [8.98, 7.39, 6.66], [4.93, 4.34, 11.28], [2.36, 3.08, 12.07], [2.11, 8.21, 10.6], [7.17, 0.99, 1.29], [4.63, 10.15, 7.95], [12.06, 8.94, 3.84], [9.63, 2.17, 0.06], [7.26, 5.72, 7.91], [9.76, 7.46, 8.94], [1.53, 0.97, 10.31], [9.56, 9.89, 2.91], [6.88, 2.0, 11.22], [5.28, 3.34, 3.0], [0.09, 1.41, 0.35], [10.66, 1.64, 5.22], [4.16, 7.2, 11.95], [3.84, 11.54, 10.46], [3.45, 3.41, 4.73], [4.29, 1.61, 10.62], [9.66, 7.18, 3.97], [12.38, 11.62, 8.54], [1.09, 0.04, 2.21], [6.55, 6.93, 10.2], [5.59, 10.9, 5.83], [9.37, 1.83, 10.11], [4.73, 2.21, 0.68], [7.98, 11.07, 1.18], [10.77, 10.29, 10.52], [1.66, 10.53, 3.49], [5.03, 7.73, 1.94], [2.57, 3.44, 9.51], [10.99, 7.7, 1.82], [11.56, 0.36, 10.92], [2.28, 6.02, 6.17], [10.67, 12.11, 6.47], [2.11, 8.31, 7.52], [6.54, 6.14, 0.21], [4.2, 8.06, 6.15], [3.18, 3.87, 7.18], [4.44, 6.18, 3.92], [2.07, 4.98, 3.49], [9.63, 12.13, 8.87], [4.65, 9.04, 10.17], [7.93, 10.56, 6.9], [10.3, 9.68, 7.88], [4.04, 9.32, 3.7], [6.13, 10.16, 2.48], [9.48, 9.31, 0.09], [6.73, 5.67, 2.68], [10.47, 5.02, 4.82], [8.7, 7.3, 11.49], [2.11, 10.76, 8.46]], "Ti": [[6.32, 9.05, 12.38], [3.91, 4.99, 1.23], [11.91, 7.29, 6.3], [5.66, 3.47, 8.84], [0.04, 8.85, 8.84], [10.13, 0.21, 1.51], [6.37, 8.16, 7.69], [1.85, 8.01, 4.68], [2.8, 0.42, 0.16], [11.44, 11.69, 3.9], [5.75, 12.14, 12.21], [0.99, 5.78, 8.71], [8.8, 12.14, 11.51], [2.45, 2.39, 2.29], [1.14, 10.82, 10.9], [7.93, 7.99, 1.78]], "Y": [[11.9, 2.55, 2.99], [0.38, 3.97, 5.88], [11.84, 7.3, 11.41], [12.16, 10.42, 0.92], [8.56, 2.62, 3.16], [3.4, 10.11, 0.67], [1.29, 0.65, 5.27], [8.1, 12.13, 4.36], [3.45, 0.8, 7.77], [9.51, 5.23, 1.4], [1.82, 7.55, 1.61], [6.51, 0.04, 8.97], [4.01, 6.25, 8.93], [10.31, 4.82, 7.93], [8.61, 2.0, 7.27], [5.71, 2.02, 5.74], [7.7, 4.8, 5.21], [0.35, 4.76, 1.07], [7.77, 9.75, 9.86], [6.86, 8.27, 4.68], [12.14, 1.91, 8.13], [4.32, 0.08, 3.2], [8.4, 4.53, 10.67], [12.03, 3.62, 10.84]]}}, "density": {"method": "The volume that VASP's r²SCAN gave after the learned potential's quench.", "known_error": "Against 31 measured amorphous metals it was 3% high on average, and its root-mean-square error in a change was 9%.", "g_per_cm3": 7.31}, "resistivity": {"method": "Calculated by the Kubo–Greenwood formula, in r²SCAN without spin, by our plane-wave PAW DFT code, at 500 eV on a shifted 3×3×3 mesh. The formula's delta function is broadened to a half-width of 0.1 eV at 1/e of its height. The conductivity is averaged over the axes. The structure is VASP's relaxed one, with no thermal motion, so the temperature enters only by the Fermi function. Spin–orbit coupling, localisation beyond the cell, and a real sample's impurities, voids and surfaces are left out.", "known_error": "It narrowly missed our bar on 93 measured amorphous metals with under 40% of Mn, Fe and Co. It was about 10% low on average, and the root-mean-square error of the logarithm was 26% (32% among films), against 53% for one constant. By a split made afterwards, the 71 that are based on transition metals give 21% against 28%, with 83% of clearly different pairs in the right order, where our bar is 85%. All ten that measure over 300 µΩ cm came out at 0.4 to 0.7 of that. Only one of the 93 held nitrogen, and none was a boride or phosphide of an early transition metal.", "at_300_k_microohm_cm": 160.0, "at_other_broadenings_microohm_cm": {"0.05 eV": 162.0, "0.2 eV": 154.0, "0.4 eV": 146.0}, "notes_on_the_results": {"cautions": ["Among the checked alloys that were calculated at 100 to 200 µΩ cm, one constant did as well as this method (22%), so a small difference from another such alloy may not be real."]}}, "density_of_states": {"method": "Our sums over the same levels, in r²SCAN without spin, by our plane-wave PAW DFT code, each broadened by exp(−x²/s²) with s = 0.15 eV, and counting both spins.", "known_error": "It wasn't checked against measurements. A measured Sommerfeld coefficient is larger than the bare one, by the electrons' coupling to vibrations and spins.", "at_the_fermi_level_per_ev_and_atom": 0.96}, "run_times": ["r²SCAN ground state and Kubo–Greenwood sums in our DFT code (100 atoms): 371 s on 16 vCPUs (AMD EPYC)."]}